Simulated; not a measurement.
{"formula": "HfPdSb", "space_group": "Pnma", "property": "surface energy and work function", "of": {"face": "(1 0 0)", "termination": "Hf, with Pd at 0.99 Å beneath it as cut"}, "method": {"name": "r²SCAN on a slab", "program": "dft", "known_error": "In our r²SCAN tests, work functions were 0.2 eV too low on average and up to 0.7 (37 faces of 16 crystals), and five elements' mean surface energies within 21% of measurement; compounds' are untested."}, "notes": ["The surface stress is rough: in our test on one face of a metal, it went from 0.8 to 1.9 N/m with the mesh and the thickness.", "The cut breaks 17.2 Hf–Pd (3.04 to 3.24 Å), 11.5 Hf–Sb (2.98 Å), 5.7 Hf–Hf (3.39 Å) and 5.7 Pd–Sb (2.72 Å) bonds per nm², for the two new faces together.", "The slab is bare and stoichiometric. A learned potential (PET-OMat) chose its cut and starting positions, from which r²SCAN relaxed it, with its middle held. A reconstruction may have been missed, and no other thickness was tried.", "The values leave out spin–orbit coupling."], "caution": "Some of these results are doubtful; see the notes after them.", "values": {"surface_energy_J_per_m2": 1.23, "work_function_eV": 3.47, "tensile_surface_stress_averaged_over_directions_N_per_m": -1.9, "outer_atoms_move_out_from_slab_middle_A": {"Hf": -0.49}}, "structure": {"cell": {"a": 6.642, "b": 4.393, "c": 7.951}, "sites": [["Hf", "4c", 0.0166, 0.25, 0.2078], ["Pd", "4c", 0.1662, 0.25, 0.5754], ["Sb", "4c", 0.2578, 0.25, 0.9]], "relaxed_in": "r²SCAN", "starting_structure": "a calculated one from the Materials Cloud three-dimensional crystals database, as copied in the data set Massive Atomic Diversity", "slab": {"atoms": 24, "thickness_A": 13.3, "surface_cell": {"a": 4.39, "b": 7.95, "gamma": 90.0}}}, "ground_state": {"method": "r²SCAN", "program": "dft", "energy_above_hull_meV_per_atom": 117, "magnetic_order": "none"}, "notes_on_the_results": {"notes": ["Relaxing forms new Pd–Sb bonds of 2.89 Å in place of severed ones.", "It moves Pd atoms by up to 1.0 Å, so the values are of a face that has rearranged, and may no longer end as it was cut."]}, "run_times": {"this_property": ["The learned potential PET-OMat, first guess at the structure, which DFT may not use (12 atoms): 12 s on 4 vCPUs (Intel Xeon).", "The learned potential PET-OMat, screening and relaxations of candidate slabs, 3 runs (at most 112 atoms): from 46 s (1 face) to 4.3 min (13 faces) on 16 vCPUs, summing to 6.2 min.", "r²SCAN relaxation in a fixed cell, 3 runs (cell with vacuum): from 29 s (24 atoms, 45 k-points, 5 steps) to 2.8 min (48 atoms, 30 k-points, 8 steps) on 16 vCPUs (AMD EPYC), summing to 5.2 min.", "r²SCAN single point, 6 runs: from 19 s (12 atoms, 875 k-points) to 1.9 min (48 atoms, 63 k-points, cell with vacuum) on 16 vCPUs, summing to 6.4 min.", "Together these used 4.8 vCPU-hours.", "These runs were for 3 cuts of its faces together."]}}